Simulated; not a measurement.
{"formula": "KZnBi", "space_group": "P6_3/mmc", "property": "optical response and colour of a metal", "method": {"name": "r²SCAN+rVV10", "program": "dft", "known_error": "In our tests on 21 metals, its reflectance near 633 nm missed the measured one by 4 percentage points in the median, but by 19 to 28 in copper, TiN and AuAl₂, and in an earlier test by 38 in VN."}, "notes": ["The spectrum is that of independent particles, without local fields or spin–orbit coupling. The free electrons' damping isn't calculated, but taken as 0.1 eV. The transitions between bands are smeared by 0.1 eV, and their lifetimes, which would smooth peaks and dips, are left out.", "A reflectance is a flat surface's at normal incidence, and the colour is that of its mirror reflection in daylight. They and ε are means over polarisations. The film is free-standing and has that mean ε, and the sunlight is AM1.5G. The sphere is far smaller than the wavelength, and a value for a range is a mean over photon energy.", "The remaining notes are on the crystal's structure and ground state.", "The ground state's two gaps alone don't show whether spin–orbit coupling has inverted the bands."], "caution": "Some of these results are doubtful; see the notes after them.", "structure": {"cell": {"a": 4.646, "c": 10.465}, "sites": [["K", "2a", 0, 0, 0], ["Zn", "2c", "1/3", "2/3", 0.25], ["Bi", "2d", "1/3", "2/3", 0.75]], "relaxed_in": "r²SCAN+rVV10", "starting_structure": "a calculated one from the Alexandria database"}, "values": {"unscreened_plasma_energy_of_free_electrons_eV": null, "polarisation_of_plasmon_and_onset": "none, as they are those of the mean ε", "lowest_plasmon_eV": null, "interband_onset_eV": null, "reflectance_percent": {"450 nm": 43, "550 nm": 41, "633 nm": 35, "650 nm": 34}, "permittivity_at_633_nm": {"ε1": 15, "ε2": 4.3}, "interband_ε2": {"0.5 eV": 12, "0.75 eV": 7.6, "1 eV": 5.7, "1.25 eV": 4.8, "1.5 eV": 4.2, "2 eV": 4.9, "3 eV": 18, "5 eV": 3.9}, "colour_CIELAB": {"L*": 70, "a*": -1, "b*": -3, "C*": 3}, "sunlight_absorbed_by_an_opaque_piece_percent": 65, "daylight_through_a_10_nm_film_percent": 32, "width_of_hyperbolic_range_eV": 0.0, "absorption_of_a_small_sphere_in_water_um2_per_um3": {"400 to 700 nm": 7.8, "700 to 1350 nm": 2.6}, "mean_interband_ε2_from_800_to_2500_nm": 6.3}, "ground_state": {"method": "r²SCAN+rVV10", "program": "dft", "energy_above_hull_meV_per_atom": 0, "magnetic_order": "none"}, "notes_on_the_results": {"notes": ["In this method it is a semimetal, whose few free carriers depend on how the Fermi level is smeared. Their plasma energy comes out about 0.7 eV (0.8 across c and 0.1 along c), which is too rough to count as a value, and the plasmon gets none either.", "Up to 8 eV, the mean ε₂ of the transitions between bands has local peaks of 20 at 2.9 eV, 5.2 at 6.2 eV and 3.9 at 7.1 eV. It is already over 1 at 0.3 eV, the lowest energy that is looked at, so no onset is given.", "At 633 nm, by axis, ε is 17 + 6.3i across c and 10 + 0.47i along c. Depending on the polarisation, it reflects 39% across c and 27% along c, a contrast of 11 points by the unrounded values.", "The absorption of a small sphere of it in water has no strong, clear peak between 0.5 and 5 eV, but rises to 103 μm² per μm³ by 5 eV. The sphere's plasmon needs ε₁ near −3.5 and a small ε₂.", "From 2.97 eV to 6.28 eV, ε₁ is negative for one polarisation and positive for another, and that is the widest of several such stretches. But to count as hyperbolic it has to be larger in size than ε₂ in both, and no such range is 0.05 eV wide. Within that stretch it comes nearest at 3.72 eV, where ε is −7.3 + 8.0i across c and 6.3 + 4.4i along c.", "The remaining notes are on the crystal's structure and ground state.", "Learned potentials relaxed some other structures of this formula and put them higher, and DFT didn't calculate them, so one may still be lower.", "The ground state's bands, in r²SCAN+rVV10, touch or overlap only slightly, and that functional can close a real gap."]}, "run_times": {"this_property": ["r²SCAN+rVV10 single point with independent-particle optics (6 atoms, 500 k-points, 90 bands, k·p interpolation between the k-points): 79 s on 4 vCPUs (Intel Xeon)."]}}